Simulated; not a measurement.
{"material": "amorphous Si₅₆Ca₃₂Al₁₂ oxide", "nominal_atomic_percent": {"Al": 4.58, "Ca": 12.21, "O": 61.83, "Si": 21.37}, "how_its_cells_were_made": "The learned potential PET-MAD-S 1.6 cooled 6 melts of about 98 atoms (starting temperature 4000 to 4200 K) at 88 to 93 K/ps, with its pressure corrected to DFT's, to 45% of their starting temperature, and then to 300 K in a few ps. VASP, in r²SCAN+rVV10 without spin, then relaxed each glass's atoms and volume at 0 K. Springs kept the hot anions from pairing. So fast a quench leaves more disorder than a real glass has, and the composition may really crystallise or unmix.", "cells": 6, "density": {"method": "The volume that VASP's r²SCAN+rVV10 gave after the learned potential's quench.", "known_error": "It was 4% from the measured density (root mean square) in 45 oxide glasses and dense films.", "g_per_cm3": 2.66}, "thermal_conductivity": {"method": "Calculated by the harmonic theory of Allen and Feldman, in r²SCAN+rVV10 without spin, by our plane-wave PAW DFT code. That relaxed each cell's atoms again at its volume, to 0.003 eV/Å, and found its force constants by perturbation theory, at 500 eV and Γ. They were interpolated to 4×4×4 wavevectors, with the long-ranged forces of the Born charges. A mode's diffusivity sums its couplings to the others by the heat flux, and we gave that sum's delta function a Gaussian's standard deviation of 1.3 to 1.4 meV, which is four spacings of the lower half of the modes. The modes have Bose–Einstein statistics, and the structure is frozen at every temperature. Anharmonicity, the long free paths of sound waves, any electrons' heat and a film's interfaces are left out.", "known_error": "It usually reads low, and it failed its check on films. For about 55 bulk oxide glasses at room temperature, it gave a median 0.8 of the measured value, and 0.65 to 1.1 for eight in ten. About a quarter of those were measured as diffusivities, which we multiplied by our own heat capacities. For 19 oxide and nitride films the median was 0.8 too, but that range was 0.5 to 1.6, and it predicted the changes between one laboratory's films no better than assuming none. In–Zn and In–Ga–Zn oxides read 0.45 to 0.75, and no oxide of Hf or Zr could be checked. Other temperatures are nearly unchecked, and the cold values can be much lower still, as Si₃N₄'s was at 100 K.", "numerical_tests": "In tests on three to fourteen oxide cells each, other k-points, a higher cutoff or HSE06 moved the value at 300 K by under 2%. Twice the atoms moved Al₂O₃'s by 2%, and SiO₂'s by −1 ± 8%. VASP's force constants, with our own sum, agreed within 3% in two cells.", "cautions": ["Some of these results are doubtful; see the notes after them."], "at_300_k_w_per_m_k": 0.839, "its_standard_error_over_the_cells": 0.02, "by_cell_at_300_k_w_per_m_k": {"1": 0.941, "2": 0.836, "3": 0.836, "4": 0.793, "5": 0.859, "6": 0.77}, "thermal_diffusivity_at_300_k_mm2_per_s": 0.427, "by_temperature_w_per_m_k": {"100 K": 0.446, "150 K": 0.606, "200 K": 0.712, "250 K": 0.786, "300 K": 0.839, "400 K": 0.911, "500 K": 0.955, "600 K": 0.983}, "notes_on_the_results": {"cautions": ["In cell 4, some interpolated modes away from Γ are imaginary, and are left out."]}}, "minimum_thermal_conductivity": {"method": "Cahill and Pohl's formula, for comparison, with the speeds of sound from Voigt's averages of VASP's r²SCAN+rVV10 elastic constants. For those a learned potential proposed how the ions follow a strain.", "known_error": "For about 75 oxides and nitrides, the value at 300 K was a median 1.0 times the measured one, and 0.7 to 1.6 for eight in ten. Such cells' Young's moduli average about a fifth under the measured ones, so the speeds are probably a tenth low.", "longitudinal_and_transverse_speeds_km_per_s": [5.56, 3.3], "at_300_k_w_per_m_k": 1.0, "at_high_temperature_w_per_m_k": 1.2}, "thermodynamics": {"method": "Our harmonic sums over the same r²SCAN+rVV10 modes of our DFT code, at constant volume.", "known_error": "They weren't checked against measurements. They leave out anharmonicity, expansion, the glass transition and the configurational entropy.", "heat_capacity_j_per_g_k": {"100 K": 0.286, "150 K": 0.439, "200 K": 0.561, "250 K": 0.659, "300 K": 0.738, "400 K": 0.854, "500 K": 0.93, "600 K": 0.98}, "vibrational_entropy_at_300_k_j_per_k_and_mole_of_atoms": 16.3, "zero_point_energy_mev_per_atom": 90.8}, "vibrations": {"method": "Our sums over the same harmonic r²SCAN+rVV10 modes and Allen–Feldman diffusivities of our DFT code, with the cells pooled. A participation ratio is 1 where all atoms share a mode's energy equally.", "known_error": "They weren't checked against measurements. In four cells of various glasses, VASP's wavenumbers agreed within about 5 cm⁻¹ (root mean square). So small a cell describes the lowest band poorly, and overstates a localised mode's participation ratio.", "columns": ["per cent of the modes", "their mean diffusivity in mm²/s", "per cent of the conductivity at 300 K", "their mean participation ratio at Γ", "per cent of the infrared intensity at Γ, by the Born charges of every cell"], "by_wavenumber_per_cm": {"0 to 100": [6.6, 0.817, 19.1, 0.39, 0.7], "100 to 200": [15.0, 0.595, 30.7, 0.4, 3.0], "200 to 300": [15.0, 0.459, 22.1, 0.42, 5.5], "300 to 400": [12.7, 0.321, 11.7, 0.44, 6.2], "400 to 500": [12.0, 0.284, 8.5, 0.42, 11.1], "500 to 600": [6.6, 0.213, 3.0, 0.36, 4.7], "600 to 700": [5.2, 0.172, 1.5, 0.27, 4.3], "700 to 800": [5.3, 0.146, 1.1, 0.22, 5.7], "800 to 900": [3.3, 0.063, 0.2, 0.09, 8.4], "900 to 1000": [7.1, 0.141, 0.8, 0.16, 23.3], "1000 to 1100": [7.7, 0.21, 1.0, 0.19, 18.5], "1100 to 1200": [3.3, 0.212, 0.3, 0.1, 8.2], "1200 to 1300": [0.1, 0.072, 0.0, 0.03, 0.3]}}, "dielectric_response": {"method": "Perturbation theory in r²SCAN+rVV10 by our DFT code, on a shifted 2×2×2 mesh, with the ions' part from the harmonic modes at Γ. One soft mode can dominate that part in a cell, so these are medians over every cell.", "known_error": "These weren't themselves checked against measurements. In 356 oxide cells both constants were a median 2% above those of a method in VASP, whose static constant erred by about 25% against measured oxides. That one was 1.6 to 1.8 times too high for five of nine films with much La or Zr, and only 0.4 to 0.6 of the four highest measured constants, those of Nb₂O₅, SrTa₂O₆, LaLuO₃ and a bismuth borate.", "electronic_dielectric_constant": 2.53, "static_dielectric_constant": 7.47, "mean_born_charges_e": {"Al": 2.66, "Ca": 2.35, "O": -1.72, "Si": 3.06}}, "run_times": ["r²SCAN+rVV10 relaxation, perturbation theory with a field and Allen–Feldman sums in our DFT code, 6 runs (97 to 102 atoms): 387 to 484 s each on 16 vCPUs (AMD EPYC, Intel Xeon)."]}